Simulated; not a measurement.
{"conductor": "OsSi (CsCl type)", "space_group": "Pm-3m (221)", "shape": "a free-standing wire along [100]", "atoms_in_the_bare_cut's_repeat": "Os12Si12", "nominal_diameter_nm_at_r²SCAN's_lattice": 1.15, "series": ["The wires of OsSi (CsCl type) along [100]", "Conductors' bare wires of about 1.25 nm in diameter"], "about": "The ballistic conductance counts the channels that are open along the current, with the atoms at rest. It's the most that this perfect periodic structure could pass, with ideal contacts, and isn't a resistivity: a real line conducts far less once it's longer than a mean free path, and roughness can scatter its surface's states most.", "method": "Plane-wave PAW DFT in VASP, in r²SCAN, PBEsol, RPBE and PBEsol+SOC, at 450 eV, with the datasets Si and Os, about 11 Å of vacuum and no dipole correction. The structure is r²SCAN's, and in PBEsol and RPBE it's scaled evenly to that method's own bulk volume, without being relaxed again. PBEsol+SOC adds spin–orbit coupling to PBEsol's converged potential, without further self-consistency. The self-consistent run, which gives the work function, has a Gaussian smearing of 0.06 eV, and k-points that span 60 Å or more. In its fixed potential we took the bands and their slopes at 66 k-points in r²SCAN, on a mesh that is 3 times as fine near the Fermi level. Our own script then continued each level linearly across its cell of that mesh, found the chemical potential at 300 K, and averaged the number of open channels over the electrons' energies. The bulk's values are calculated likewise, along the same direction. The nominal diameter and cross-section are those of a cylinder that holds the conductor's atoms at the bulk's mean volume for an atom. The excess energy is at 0 K, over as much of the bulk crystal as its atoms make. 1 fΩ m² is 10⁻¹⁵ Ω m², and one quantum is 77.5 µS.", "structure_found_by": "Of the round cuts of about this diameter through the crystal, we took the one that breaks the fewest bonds for its girth and keeps near the formula, by a count of bonds and not by DFT. It keeps r²SCAN's bulk lattice along its axis, in the shortest repeat. PBEsol relaxed all its atoms, both as cut and from a shaken start with no symmetry. The shaken one ended 0.035 eV lower, and r²SCAN then relaxed that. Longer repeats and other packings weren't searched, so it needn't be the lowest form, and a real wire might reconstruct or break up. r²SCAN's relaxation has 0.1 eV of smearing, and k-points that span 80 Å or more. With those it also tried a start with parallel moments and one with mixed signs. No moment of 0.1 μB stayed that lowers the cell by 3 meV. r²SCAN's final run at that structure had no spin and a conductance along [100] of 0.898 per fΩ m². Another start ended in a different state, 2.7 meV lower, with a largest moment of 0.07 μB. We then relaxed the wire once more from that start, with k-points that span 150 Å and the final run's smearing, and with each stage taking the last one's density. On those k-points it ended 3 meV below the earlier structure, which wasn't relaxed again, and on the final run's it lay 5 meV below the first state. The results are all at this last structure, where the other methods have no spin, unless a start from r²SCAN's moments, scaled up, ended over 3 meV lower, and a gain of under 30 meV held on denser k-points (PBEsol+SOC had no such start). Another magnetic order may be lower still.", "tests": "Our sums gave free electrons' exact conductance within 1% in one, two and three dimensions, but they can miscount at a node or a small gap, usually upwards, unless the mesh there is very fine. Several metals' bulk conductances are within about 1% of those that a second code, our DFT code, gave by another method, and CoSi's and CuAl2's within 3%. A finer mesh moved most tested bulks' by at most about 1%. In six wires, of Cu, Ru, Mo, NiAl, CoSi and NbAs, a cutoff of 600 eV, 5 Å more vacuum or denser k-points in the self-consistent run moved r²SCAN's conductance by at most 1.3%, its excess energy by 0.2% and its work function by 0.09 eV (2%). Two other settings matter more. ", "lab_check": "The conductance hasn't been checked against measurements. The work functions missed our check, on 24 clean faces of ten elements, in films of 1.5 nm or more, against Derry, Kern and Worth's recommended values (as arXiv:1902.07811 quotes them). On average r²SCAN's were 0.28 eV (5.9%) off, PBEsol's 0.20 eV (4.2%) and RPBE's 0.41 eV (8.7%), mostly too low, where our mark was 5%. Their changes between faces were 38 to 43% off, against a mark of 35%, though about 89% had the right sign.", "doubts": ["Some of these results are doubtful; see the notes after them."], "results": {"r²SCAN": {"ballistic_conductance_along": {"[100]": {"in_quanta_of_2e2_over_h": 10.9, "per_area_of_the_cross_section_per_fOhm_m2": 0.814, "the_bulk's_per_fOhm_m2": 0.434, "over_the_bulk's": 1.88, "quanta_with_the_chemical_potential_shifted_by_eV": {"-0.2": 10.1, "-0.1": 10.7, "+0.1": 10.7, "+0.2": 10.6}, "percent_in_the_up_spin": 47, "conductivity_over_the_bulk's_if_all_states_had_one_lifetime": 0.945}}, "density_of_states_at_the_chemical_potential_per_eV_and_atom_of_the_conductor": 0.55, "the_bulk's_density_of_states": 0.127, "work_function_eV": 4.84, "excess_energy_eV_per_atom": 0.678, "excess_energy_per_nominal_surface_J_m2": 2.46, "moments_in_the_atoms'_spheres_muB": {"least": -0.04, "most": 0.07, "sum": 0.12}}, "PBEsol": {"lengths_scaled_by": 0.9995, "ballistic_conductance_along": {"[100]": {"in_quanta_of_2e2_over_h": 11.7, "per_area_of_the_cross_section_per_fOhm_m2": 0.876, "the_bulk's_per_fOhm_m2": 0.445, "over_the_bulk's": 1.97, "quanta_with_the_chemical_potential_shifted_by_eV": {"-0.2": 10.0, "-0.1": 10.2, "+0.1": 11.7, "+0.2": 11.3}, "conductivity_over_the_bulk's_if_all_states_had_one_lifetime": 0.95}}, "density_of_states_at_the_chemical_potential_per_eV_and_atom_of_the_conductor": 0.635, "the_bulk's_density_of_states": 0.135, "work_function_eV": 4.87, "excess_energy_eV_per_atom": 0.73, "excess_energy_per_nominal_surface_J_m2": 2.65}, "RPBE": {"lengths_scaled_by": 1.0104, "ballistic_conductance_along": {"[100]": {"in_quanta_of_2e2_over_h": 11.4, "per_area_of_the_cross_section_per_fOhm_m2": 0.835, "the_bulk's_per_fOhm_m2": 0.456, "over_the_bulk's": 1.83, "quanta_with_the_chemical_potential_shifted_by_eV": {"-0.2": 9.8, "-0.1": 10.3, "+0.1": 11.2, "+0.2": 10.7}, "conductivity_over_the_bulk's_if_all_states_had_one_lifetime": 0.864}}, "density_of_states_at_the_chemical_potential_per_eV_and_atom_of_the_conductor": 0.682, "the_bulk's_density_of_states": 0.145, "work_function_eV": 4.7, "excess_energy_eV_per_atom": 0.588, "excess_energy_per_nominal_surface_J_m2": 2.09}, "PBEsol+SOC": {"lengths_scaled_by": 0.9995, "ballistic_conductance_along": {"[100]": {"in_quanta_of_2e2_over_h": 10.5, "per_area_of_the_cross_section_per_fOhm_m2": 0.784, "the_bulk's_per_fOhm_m2": 0.355, "over_the_bulk's": 2.21, "quanta_with_the_chemical_potential_shifted_by_eV": {"-0.2": 8.79, "-0.1": 9.61, "+0.1": 10.4, "+0.2": 9.86}, "conductivity_over_the_bulk's_if_all_states_had_one_lifetime": 1.12}}, "density_of_states_at_the_chemical_potential_per_eV_and_atom_of_the_conductor": 0.637, "the_bulk's_density_of_states": 0.122}}, "agreement_on_the_conductance_per_area": {"[100]": {"range_across_methods_as_percent_of_their_mean": 11, "it_is": "above the bulk's in every method"}}, "inside_the_wire": {"about": "In r²SCAN. The shares of the conductance along [100] weigh each state by its projections on the atoms' spheres, which favour d orbitals.", "a_bond_joins_atoms_of_the_ideal_cut_within_A": 3.05, "percent_of_the_bulk's_bonds_lost": 22, "mean_change_in_a_bond's_length_percent": -1.2, "widest_distance_across_between_nuclei_A": 11.1, "percent_of_atoms_that_lost_a_bond": 67, "percent_of_the_conductance_on_those": 81}, "structure_in_r²SCAN": {"repeat_A": [[2.9396, 0.0, 0.0]], "currents'_directions": {"[100]": [1.0, 0.0, 0.0]}, "atoms_A": [["Si", 1.465, 5.923, 9.876], ["Os", -0.102, 4.486, 11.309], ["Os", 0.092, 4.488, 8.441], ["Os", 0.086, 7.348, 11.303], ["Os", -0.096, 7.35, 8.451], ["Si", 1.465, 2.999, 9.874], ["Si", 1.454, 5.942, 6.962], ["Si", 1.476, 5.939, 12.79], ["Si", 1.465, 8.885, 9.878], ["Si", 1.424, 2.909, 6.832], ["Si", 1.505, 2.905, 12.916], ["Si", 1.498, 8.995, 6.923], ["Si", 1.432, 8.992, 12.833], ["Os", 0.044, 1.652, 11.359], ["Os", -0.055, 1.654, 8.388], ["Os", 0.049, 4.481, 14.148], ["Os", -0.058, 4.486, 5.602], ["Os", -0.037, 7.454, 14.115], ["Os", 0.028, 7.459, 5.639], ["Os", -0.041, 10.163, 11.323], ["Os", 0.032, 10.165, 8.434], ["Si", 1.465, 0.351, 9.872], ["Si", 1.472, 5.981, 15.442], ["Si", 1.457, 5.988, 4.311]]}, "notes_on_the_results": {"doubts": ["It has moments in r²SCAN, unlike the bulk in these runs. r²SCAN tends to overestimate a metal's moments, so they may be too large or spurious.", "Only r²SCAN's values are of a state with spin, as the other methods' final runs have none, which is part of their spread.", "In r²SCAN two starts ended in different states of the spins, and this is the lowest that we found."]}, "run_times": ["r²SCAN relaxation of a bulk crystal, in VASP, 2 runs (2 atoms): 11 to 23 s each on 16 vCPUs (AMD EPYC, Intel Xeon).", "r²SCAN bands of a bulk crystal, in VASP (2 atoms): 184 s on 16 vCPUs (Intel Xeon).", "PBEsol relaxation of a bulk crystal, in VASP, 2 runs (2 atoms): 5 to 8 s each on 16 vCPUs (AMD EPYC).", "PBEsol bands of a bulk crystal, in VASP (2 atoms): 75 s on 16 vCPUs (AMD EPYC).", "RPBE relaxation of a bulk crystal, in VASP, 2 runs (2 atoms): 6 to 12 s each on 16 vCPUs (AMD EPYC).", "RPBE bands of a bulk crystal, in VASP (2 atoms): 102 s on 16 vCPUs (AMD EPYC).", "PBEsol bands with spin–orbit coupling of a bulk crystal, in VASP (2 atoms): 356 s on 16 vCPUs (AMD EPYC).", "PBEsol relaxation of a wire, in VASP, 2 runs (24 atoms): 347 to 419 s each on 32 vCPUs (AMD EPYC).", "r²SCAN relaxation of a wire, in VASP (24 atoms): 906 s on 32 vCPUs (Intel Xeon).", "r²SCAN single point of a wire, in VASP, 5 runs (24 atoms): 488 to 975 s each on 32 vCPUs (AMD EPYC, Intel Xeon).", "r²SCAN bands of a wire, in VASP, 2 runs (24 atoms): 1,310 to 2,102 s each on 32 vCPUs (AMD EPYC).", "r²SCAN single point of a bulk crystal, in VASP (2 atoms): 52 s on 16 vCPUs (AMD EPYC).", "PBEsol bands of a wire, in VASP, 2 runs (24 atoms): 597 to 806 s each on 32 vCPUs (AMD EPYC).", "PBEsol single point of a bulk crystal, in VASP (2 atoms): 23 s on 16 vCPUs (AMD EPYC).", "RPBE bands of a wire, in VASP, 2 runs (24 atoms): 534 to 1,814 s each on 32 vCPUs (AMD EPYC).", "RPBE single point of a bulk crystal, in VASP (2 atoms): 30 s on 16 vCPUs (AMD EPYC).", "PBEsol bands with spin–orbit coupling of a wire, in VASP, 2 runs (24 atoms): 2,621 to 3,727 s each on 32 vCPUs (AMD EPYC, Intel Xeon).", "r²SCAN relaxation and then bands of a wire, in VASP (24 atoms): 4,516 s on 32 vCPUs (AMD EPYC).", "PBEsol single point of a wire, in VASP (24 atoms): 265 s on 32 vCPUs (Intel Xeon).", "RPBE single point of a wire, in VASP (24 atoms): 247 s on 32 vCPUs (Intel Xeon)."]}